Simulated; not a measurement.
{"step": "SiH4* → SiH3* + H*", "face": "PtSi(011)", "about": "Part of a network of reactions for the thermal atomic layer deposition of PtSi on itself. The slab was cut from the crystal at rev-vdW-DF2's lattice (a = 5.657, b = 3.626, c = 5.967 Å), and is 8.2 Å thick, with its lowest 50% of atoms held and Si outermost. In rev-vdW-DF2 it had the lowest surface energy of 37 endings of 9 low-index faces that aren't polar, each in its smallest cell, at chemical potentials midway between those of the film's equilibria with its two neighbouring solids. In rev-vdW-DF2's tests of this slab with Cl, CO and an adatom, a finer k-mesh than the energies' moved an energy of adsorption by up to 0.02 eV (1.4%), and more held layers by 0.11 eV (9.7%), where the percentages are of those energies' mean size.", "method": "Plane-wave PAW DFT in our DFT code. rev-vdW-DF2 made the structures and vibrations, from starts that learned potentials proposed, and r²SCAN+rVV10, optB88-vdW and RPBE are single points on those structures. optB88-vdW is close kin to rev-vdW-DF2, so their agreement shows little, and RPBE has no dispersion, so it binds large fragments too weakly. A star marks what is adsorbed. Each fragment is alone in its cell on a clean face, where a film that grows is crowded and rough. Energies are electronic, with no zero-point energy unless they say so. The slab is Pt48Si48, with its lowest 48 atoms held, in a cell of 1.58 nm² by 25 Å, with a dipole correction. Its k-mesh is 2×2 shifted for structures and 2×2 shifted for energies, which are extrapolated from a Gaussian smearing of 0.2 eV. Each energy had a search for lower electronic states. rev-vdW-DF2's also tested for a magnet, and the other methods have spin only where it found one. Wavenumbers are with the slab held still, so by the reduced mass the stretch of a bond to one of its atoms is too low, by up to about half where that atom is much the lighter. Reactants and products are each at their lowest found, and apart, from runs that aren't among those timed here. For a metal complex that any cycle doses, a whole silane, H2, O2, O3 and N2O, that is only among the forms in which it lands from the gas. Free molecules and solids were relaxed in rev-vdW-DF2 too, in cells and meshes of their own, and each method has one cutoff for them and the slab. Atoms count as bonded within 1.22 times the sum of their covalent radii plus 0.1 Å, and hollows of different stacking aren't told apart.", "search": "The learned potential PET-MAD began 18 scans and 40 guesses with the bonds half made, and refined the lowest, which it also tried at 24 other places. Another learned potential climbed from 32 copies of the lowest tops. DFT tried 4 of the lowest paths, and a lower one may exist. Moves between sites and conformers are taken to be faster than the step. One calculator jumped between all these structures, which is the likely cause of any warning on its trajectory's energy.", "known_errors": ["Against 15 barriers of small molecules on Ru, Rh, Ir and NiAl, derived from measurements (three are those of functionals that match molecular beams, one of them RPBE), the mean absolute error was 0.41 eV (46% of the mean size) in rev-vdW-DF2, 0.50 (55%) in r²SCAN+rVV10, 0.35 (39%) in optB88-vdW and 0.16 (18%) in RPBE. On average rev-vdW-DF2 put the 7 from the gas 0.56 eV (77%) too low, the 5 splittings on the surface 0.29 eV (31%) too low and the 3 recombinations 0.28 eV (22%) too high. In rev-vdW-DF2, 29 differences between them of over 0.2 eV (0.87 on average) were 58% off, and 86% had the right sign. So rev-vdW-DF2 missed our pass mark (0.2 eV and 25%, with differences under 50% off and 85% right in sign). RPBE met it. Trends between faces are barely tested. No measured case had a halogen, a precursor or a large ligand, or was on Mo or a silicide.", "A random 162 steps were searched again on PET-MAD alone, about three times as hard and from another seed. In rev-vdW-DF2 its top was over 0.1 eV lower (about 14% of a typical barrier) in 24, and that much higher in 11. Only 10 of the lower ones were converged saddles that lead to the products, and those were at most 0.5 eV lower.", "As a test of the program alone, VASP made r²SCAN+rVV10 single points on the same structures for 1099 steps of smaller fragments without spin. Its barriers differed from our DFT code's by a mean 0.004 eV (0.6% of their mean size), and by at most 0.03."], "outcome": "The top is a saddle that was converged on DFT's forces, with a negative curvature along its mode. DFT relaxations from its two sides gave the structures before and after it. Those could stop at 0.05 eV/Å, so either may be a shelf and no true minimum.", "top_above_the_reactants_eV": {"rev-vdW-DF2": 0.4, "r²SCAN+rVV10": 0.3, "optB88-vdW": 0.49, "RPBE": 0.53, "range": "0.23 eV, 53% of their mean size (0.19 eV without RPBE)"}, "top_above_the_free_molecule_eV": {"rev-vdW-DF2": 0.18, "r²SCAN+rVV10": 0.06, "optB88-vdW": 0.21, "RPBE": 0.65, "range": "0.59 eV, 215% of their mean size (0.15 eV without RPBE)", "signs": "agree"}, "reaction_energy_eV": {"rev-vdW-DF2": -1.32, "r²SCAN+rVV10": -1.63, "optB88-vdW": -1.26, "RPBE": -1.31, "range": "0.37 eV, 27% of their mean size (0.37 eV without RPBE)", "signs": "agree"}, "rates": {"about": "By transition-state theory, at kT/h over the highest in free energy of the top and the two sides, with no tunnelling, diffusion or count of equivalent paths. Where two fragments meet, a constant is per site, and is to be multiplied by both coverages. The adsorbate's atoms vibrate harmonically on a rigid slab, with imaginary modes and those under 50 cm⁻¹ raised to that, which understates the entropy of what is loosely bound.", "°C": [200, 300, 400], "forward": {"rev-vdW-DF2_zero_point_change_to_the_top_eV": -0.04, "rev-vdW-DF2_prefactor_over_the_top_at_300_°C_per_s": "3.0e+11", "log10_rate_constant_per_s": {"rev-vdW-DF2": [7.7, 8.3, 8.8], "r²SCAN+rVV10": [8.7, 9.2, 9.5], "optB88-vdW": [6.7, 7.6, 8.1], "RPBE": [6.3, 7.2, 7.8], "range": [2.4, 2.0, 1.7], "range_without_RPBE": [2.0, 1.6, 1.4]}}, "backward": {"rev-vdW-DF2_zero_point_change_to_the_top_eV": -0.05, "rev-vdW-DF2_prefactor_over_the_top_at_300_°C_per_s": "8.0e+12", "log10_rate_constant_per_s": {"rev-vdW-DF2": [-5.0, -1.8, 0.4], "r²SCAN+rVV10": [-7.1, -3.6, -1.1], "optB88-vdW": [-5.3, -2.1, 0.2], "RPBE": [-6.2, -2.9, -0.5], "range": [2.1, 1.8, 1.5], "range_without_RPBE": [2.1, 1.8, 1.5]}}, "from_the_gas": {"about": "Of an ideal gas that is trapped at every collision, and then either leaves or takes this step, on 15 sites a nm².", "collisions_per_site_and_s_at_10_Pa": [14000.0, 13000.0, 12000.0], "log10_chance_per_collision": {"rev-vdW-DF2": [-4.1, -3.6, -3.3], "r²SCAN+rVV10": [-2.8, -2.6, -2.4], "optB88-vdW": [-4.4, -3.9, -3.5], "RPBE": [-9.1, -7.8, -6.8], "range": [6.3, 5.2, 4.4], "range_without_RPBE": [1.6, 1.3, 1.1]}}}, "in_rev-vdW-DF2": {"apart": {"SiH4*": "no bond to the slab", "H*": "H to 1 Si", "SiH3*": "Si to 1 Si"}, "along_the_path": {"before": {"eV_against_the_top_on_the_structures_mesh": -0.38, "parting_Si1–H2_Å": 1.49, "bonded": "no bond to the slab"}, "top": {"eV_against_the_top_on_the_structures_mesh": 0.0, "parting_Si1–H2_Å": 1.69, "bonded": "Si to 1 Si; H to 1 Si"}, "after": {"eV_against_the_top_on_the_structures_mesh": -1.29, "parting_Si1–H2_Å": 3.32, "bonded": "Si to 1 Pt; H to 1 Si"}}, "at_the_top": {"bonds_to_the_slab_Å": {"Si1–Si(s)": [2.9], "H2–Si(s)": [1.65]}, "own_bonds_Å": {"Si1–H2": 1.69, "Si1–H3": 1.49, "Si1–H4": 1.49, "Si1–H5": 1.49}, "bader_charge_e": -0.16, "bader_charges_e": {"Si1": 2.44, "H2": -0.7, "H3": -0.63, "H4": -0.63, "H5": -0.63}, "work_function_eV": {"clean": 5.07, "with_it": 4.73}, "largest_move_of_a_slab_atom_Å": 0.15, "wavenumbers_cm-1": "330i 58 68 128 279 357 690 770 878 902 950 1476 2139 2167 2191", "structure_Å": "Si1 0.00 0.00 2.22; H2 -1.30 0.79 1.48; H3 0.04 1.00 3.33; H4 1.38 -0.31 1.76; H5 -0.76 -1.23 2.56; Si(s) -1.49 0.75 -0.15"}}, "notes": ["SiH4* is taken as it lands from the gas, with no full bond from its Si to the slab. A form with one may be much lower, and may be the one in which it lands on another face.", "In RPBE the reactant lies above the free molecule at this structure, so that method's rates here mean little."], "run_times": ["a search for a fragment's poses with the learned potential PET-MAD (101 atoms): 230 s on 16 vCPUs (Intel Xeon).", "a search for a step's saddles with the learned potential PET-MAD (101 atoms): 1,225 s on 16 vCPUs (AMD EPYC).", "rev-vdW-DF2 search for a saddle and its ends in our DFT code, with the learned potential PET-MAD choosing the steps, 2 runs (101 atoms): 990 to 1,005 s each on 16 vCPUs (AMD EPYC).", "rev-vdW-DF2 relaxation of a slab in our DFT code (96 atoms): 43 s on 16 vCPUs (AMD EPYC).", "rev-vdW-DF2 single point on a slab in our DFT code, with a search for lower electronic states, 3 runs (96 to 101 atoms): 25 to 391 s each on 16 vCPUs (AMD EPYC).", "r²SCAN+rVV10 single point on a slab in our DFT code, with a search for lower electronic states, 2 runs (96 to 101 atoms): 137 to 147 s each on 16 vCPUs (AMD EPYC).", "optB88-vdW single point on a slab in our DFT code, with a search for lower electronic states, 2 runs (96 to 101 atoms): 42 to 92 s each on 16 vCPUs (AMD EPYC, Intel Xeon).", "RPBE single point on a slab in our DFT code, with a search for lower electronic states, 2 runs (96 to 101 atoms): 25 to 36 s each on 16 vCPUs (AMD EPYC).", "searches for saddles and their ends with a learned potential, and not DFT (101 atoms): 6 s on one shared H100.", "rev-vdW-DF2 force constants of an adsorbate by finite differences in our DFT code (101 atoms): 566 s on 16 vCPUs (AMD EPYC)."]}